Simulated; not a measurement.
{"formula": "C10H23NO4", "space_group": "P-1", "property": "band gap", "method": {"name": "HSE06, without phonons or spin–orbit coupling, but for the values that name the coupling", "program": "dft", "known_error": "In our tests on crystals of molecules or rare-gas atoms, HSE06's gap was 2 to 4.6 eV narrower than our G₀W₀'s and 3.8 narrower than one measured band gap, though 0.3 above one edge of absorption."}, "notes": ["Coordinates of k are in the reciprocal axes of the conventional cell."], "structure": {"cell": {"a": 6.2, "b": 7.812, "c": 11.969, "alpha": 80.99, "beta": 84.3, "gamma": 84.71}, "sites": [["C", "2i", 0.0207, 0.1415, 0.2715], ["C", "2i", 0.1246, 0.6847, 0.8945], ["C", "2i", 0.1514, 0.6761, 0.5052], ["C", "2i", 0.204, 0.7178, 0.3891], ["C", "2i", 0.256, 0.6131, 0.7064], ["C", "2i", 0.3082, 0.67, 0.582], ["C", "2i", 0.353, 0.8808, 0.7703], ["C", "2i", 0.4151, 0.7554, 0.3484], ["C", "2i", 0.4275, 0.2498, 0.5758], ["C", "2i", 0.4806, 0.2927, 0.4599], ["H", "2i", -0.0121, 0.6055, 0.8988], ["H", "2i", -0.0117, 0.6422, 0.5368], ["H", "2i", 0.0295, 0.8313, 0.1177], ["H", "2i", 0.0198, 0.9218, 0.6423], ["H", "2i", 0.0816, 0.0465, 0.2161], ["H", "2i", 0.0838, 0.792, 0.9426], ["H", "2i", 0.0834, 0.7186, 0.3292], ["H", "2i", 0.1414, 0.2349, 0.27], ["H", "2i", 0.1269, 0.5242, 0.7223], ["H", "2i", 0.1821, 0.2685, 0.8882], ["H", "2i", 0.1862, 0.5836, 0.1527], ["H", "2i", 0.2668, 0.6062, 0.9252], ["H", "2i", 0.2621, 0.2243, 0.6081], ["H", "2i", 0.2882, 0.9876, 0.8154], ["H", "2i", 0.3042, 0.0707, 0.0239], ["H", "2i", 0.3566, 0.3354, 0.0218], ["H", "2i", 0.3887, 0.8717, 0.0487], ["H", "2i", 0.3993, 0.5493, 0.7459], ["H", "2i", 0.3569, 0.3031, 0.4006], ["H", "2i", 0.4018, 0.9298, 0.6823], ["H", "2i", 0.4306, 0.5928, 0.1086], ["H", "2i", 0.4569, 0.7849, 0.2576], ["H", "2i", 0.4887, 0.8081, 0.8119], ["O", "2i", 0.0579, 0.2601, 0.8409], ["O", "2i", 0.2606, 0.9551, 0.0613], ["O", "2i", 0.321, 0.5091, 0.1447], ["O", "2i", 0.3896, 0.2715, 0.9582], ["N", "2i", 0.1782, 0.7608, 0.7735]], "relaxed_in": "r²SCAN+rVV10", "starting_structure": "a measured one from the Crystallography Open Database"}, "values": {"band_gap_eV": 5.2, "gap_type": "direct", "valence_top_at": "zone-boundary point k = (0, 0.5, 0)", "conduction_bottom_at": "zone-boundary point k = (0, 0.5, 0)", "least_direct_gap_eV": 5.2, "band_gap_with_spin_orbit_eV": 5.2}, "ground_state": {"method": "r²SCAN+rVV10", "program": "dft", "energy_above_hull_meV_per_atom": 107, "band_gap_eV": 3.99, "magnetic_order": "none"}, "notes_on_the_results": {"notes": ["The valence bands are as high at a point near k = (0.13, 0.36, −0.3), to within 0.01 eV.", "The conduction bands are as low at the zone-boundary point k = (0, 0.5, 0.5), to within 0.01 eV.", "Spin–orbit coupling doesn't change the gap in r²SCAN on this structure, and so is taken not to change HSE06's.", "The remaining notes are on the crystal's structure and ground state.", "Its volume ends 6% smaller than in the measured structure from which it began. The calculation leaves out thermal and zero-point expansion."]}, "run_times": {"this_property": ["HSE06 single point with band energies (76 atoms, 12 k-points, bands at 7 k-points): 57 s on 16 vCPUs (Intel Xeon).", "r²SCAN single point, 2 runs (76 atoms): 12 s (18 k-points) and 36 s (80 k-points) on 16 vCPUs (Intel Xeon).", "r²SCAN single point with band energies, 3 runs (76 atoms, 18 k-points): from 25 s (bands at 30 k-points) to 53 s (bands at 104 k-points) on 16 vCPUs (Intel Xeon), summing to 1.8 min.", "r²SCAN+SOC single point with band energies (76 atoms, 18 k-points, with a search for the band edges over many further k-points): 38 s on 16 vCPUs (Intel Xeon).", "Together these used 66 vCPU-minutes.", "Of these, the runs added for a study of the band edges with spin–orbit coupling (methods run: r²SCAN, r²SCAN+SOC) used 51 vCPU-minutes.", "A calculation may also rest on runs that weren't added for it."]}}